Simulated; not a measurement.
{"formula": "Cs2PtTeSe", "space_group": "Imm2", "property": "orbital make-up of the electronic states", "method": {"name": "r²SCAN+rVV10, with Löwdin's projections of the states", "program": "our DFT code", "known_error": "In our tests on 61 crystals, our DFT code and VASP agreed within 0.05 eV on a centre and 1 point on a share nine times in ten, but another choice of orbitals often changes a share by 10 to 60% of itself, and typically moves a centre by 0.1 eV, or by 0.3 for an early metal's d and 0.7 for a metal's p."}, "notes": ["Our DFT code projects the states on free atoms' orbitals, made orthogonal by Löwdin's method, and our own script averages over energy, so counts and shares are approximate.", "A shell's centre is the mean energy of the middle 80% of its filled states, over all its element's atoms, and its marks are the means around their 10% and 90% points. Its count includes its share of the bonds, so a formally empty shell has one too.", "Energies are from the valence-band top, and states are counted down to −12 eV, or −17 for Cs 5p, Te 5s, Te 5p and Se 4p. A shell may have gaps between its marks, so its centre is a mean and needn't be a level. Weight in a distant band can pull a mark far out, and the centre too.", "The shares of the highest filled and the lowest empty state are means over any states that are degenerate with them. Those within 0.3 eV can differ, since a flatter band nearby can outweigh that state.", "The rest of the states lies in shells that aren't named, such as most elements' outer s, or in no orbital, as between the atoms. Most metals' empty p shells aren't projected on, so their neighbours' counts and shares take in part of that weight.", "The empty d shell of Cs isn't projected on, so the other atoms' shares take in part of that weight.", "These states are calculated without spin–orbit coupling, which would split Cs 5p, Pt 5d, Se 4p and Te 5p.", "The remaining notes are on the crystal's structure and ground state.", "Without spin–orbit coupling, a narrow gap in r²SCAN+rVV10 of a compound of Sb, Te, Hg or Tl can be too wide as well as too narrow."], "values": {"filled_shells": {"Cs 5p": {"electrons_per_atom": 6.0, "centre_eV": -9.22, "lower_mark_eV": -9.7, "upper_mark_eV": -8.9}, "Pt 5d": {"electrons_per_atom": 9.0, "centre_eV": -2.57, "lower_mark_eV": -4.6, "upper_mark_eV": -0.9}, "Te 5s": {"electrons_per_atom": 1.8, "centre_eV": -11.15, "lower_mark_eV": -11.6, "upper_mark_eV": -7.8}, "Te 5p": {"electrons_per_atom": 4.7, "centre_eV": -2.47, "lower_mark_eV": -5.0, "upper_mark_eV": -0.6}, "Se 4p": {"electrons_per_atom": 4.9, "centre_eV": -2.55, "lower_mark_eV": -4.9, "upper_mark_eV": -0.7}}, "shares_within_0.3_eV_of_the_valence_band_top_percent": {"Pt 5d": 38, "Te 5p": 30, "Se 4p": 26, "the rest": 6}, "shares_within_0.3_eV_of_the_conduction_band_bottom_percent": {"Pt 5d": 31, "Te 5p": 24, "Se 4p": 20, "Te 5s": 4, "the rest": 21}, "shares_of_the_highest_filled_state_percent": {"Pt 5d": 36, "Te 5p": 32, "Se 4p": 28, "the rest": 3}, "shares_of_the_lowest_empty_state_percent": {"Pt 5d": 33, "Te 5p": 22, "Se 4p": 19, "Te 5s": 4, "the rest": 22}}, "structure": {"cell": {"a": 3.926, "b": 10.944, "c": 8.034}, "sites": [["Cs", "4d", 0, 0.196, 0], ["Pt", "2a", 0, 0, 0.474], ["Te", "2b", 0, 0.5, 0.1912], ["Se", "2b", 0, 0.5, 0.7754]], "relaxed_in": "r²SCAN+rVV10", "starting_structure": "a calculated one from the Open Quantum Materials Database"}, "ground_state": {"method": "r²SCAN+rVV10", "program": "our DFT code", "energy_above_hull_meV_per_atom": 15, "magnetic_order": "none"}, "notes_on_the_results": {"notes": ["The highest energy at which Cs 5p holds most of the states is −8.69 eV, and the next band begins 3.05 eV above that."]}, "run_times": {"this_property": ["Our DFT code, r²SCAN+rVV10 single point with density of states (5 atoms, 7×7×7 k-mesh, 16×16×16 k-mesh for the density of states): 54 s on 16 vCPUs (Intel Xeon)."]}}